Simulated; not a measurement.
{"series": "The electrons' wind on dissolved Ir in conductors for wiring", "what_changes": "the conductor, and the jump where it has several", "about": "These values are gathered from the members' own records, and the series may have further members that aren't given here. A pair of members is compared in the methods that have both. The methods disagree on it if two put it in opposite orders, each by more than any stated margin, and it's otherwise too close to tell if one is within that margin. Signs are counted likewise. A percentage is null where the mean size is within the margin. Agreement between methods doesn't show that they're right.", "quantities": [{"quantity": "the wind's coefficient K, in µΩ·cm, for a current along the jump", "methods_and_checks": ["By our own script, with one relaxation time, on Hamiltonians from plane-wave PAW DFT, for a named jump into a vacancy in the bulk. K is the current's work over the whole jump, divided by the jump's length, the charge e and the current density. It's negative where the atom is pushed along the electrons' flow, towards the anode, and K over the metal's resistivity is the wind's part of this jump's effective charge Z*. The field's direct force isn't in it. An element's measured Z* combines all the jumps that carry it through the crystal, and a solute's also has the flow of vacancies around it. This method missed its lab check. Against 14 firmly measured effective charges times resistivities, nearly all in noble or simple metals, the main method had the wrong sign in 1 (sodium, whose cold cell distorted), and erred by a factor of 1.7 on average, with a wrong sign counted as tenfold. Against 14 less certain ones it had the wrong sign in 4, and the factor was 3.3. In transition metals its sign was wrong in 3 of 4. Most measurements include the direct force, and laboratories differ severalfold. We found none for Ru, Mo, Rh, Ir, W or a compound."], "members": [{"member": "Ir's jump of 2.53 Å along [0 0.5 0.5] in Cu", "r²SCAN": -491.0, "PBEsol": -490.0, "RPBE": -503.0, "LAK": -513.0}, {"member": "Ir's jump of 2.64 Å along [0.33 0.67 0.5] in Ru", "note": "With its copies this jump leads through the whole crystal. For a current along c, r²SCAN gives 100. For a current across c, r²SCAN gives 81. K's real sign may be the opposite, since this method often had the wrong sign against the few, uncertain measurements in transition metals.", "r²SCAN": 93.0, "PBEsol": 93.0, "RPBE": 98.0, "LAK": 102.0}, {"member": "Ir's jump of 2.69 Å along [0 0.5 0.5] in Rh", "note": "K's real sign may be the opposite, since this method often had the wrong sign against the few, uncertain measurements in transition metals.", "r²SCAN": 0.0, "PBEsol": 9.0, "RPBE": 7.0, "LAK": -12.0}, {"member": "Ir's jump of 2.70 Å along [1 1 0] in Ru", "note": "With its copies this jump leads only within layers. K's real sign may be the opposite, since this method often had the wrong sign against the few, uncertain measurements in transition metals.", "r²SCAN": 47.0, "PBEsol": 53.0, "RPBE": 54.0, "LAK": 47.0}, {"member": "Ir's jump of 2.73 Å along [0.5 0.5 0.5] in Mo", "note": "K's real sign may be the opposite, since this method often had the wrong sign against the few, uncertain measurements in transition metals.", "r²SCAN": -217.0, "PBEsol": -199.0, "RPBE": -211.0, "LAK": -237.0}, {"member": "Ir's jump of 2.86 Å along [0.5 0.5 0.5] in Ta", "note": "K's real sign may be the opposite, since this method often had the wrong sign against the few, uncertain measurements in transition metals.", "r²SCAN": 67.0, "PBEsol": 69.0, "RPBE": 68.0, "LAK": 39.0}, {"member": "Ir's jump of 2.74 Å along [0.5 0.5 0.5] in W", "note": "K's real sign may be the opposite, since this method often had the wrong sign against the few, uncertain measurements in transition metals.", "r²SCAN": -455.0, "PBEsol": -351.0, "RPBE": -416.0, "LAK": -613.0}, {"member": "Ir's jump of 2.83 Å along [0 0.5 0.5] in Al", "note": "The path bends 0.7 Å off the straight line.", "r²SCAN": -650.0, "PBEsol": -675.0, "RPBE": -680.0, "LAK": -655.0}, {"member": "Ir's jump of 2.86 Å along [0.5 0.5 0.5] in Nb", "note": "K's real sign may be the opposite, since this method often had the wrong sign against the few, uncertain measurements in transition metals.", "r²SCAN": 80.0, "PBEsol": 71.0, "RPBE": 79.0, "LAK": 94.0}, {"member": "Ir's jump of 2.58 Å along [0.5 0.5 0.5] in V"}, {"member": "Ir's jump of 2.77 Å along [0 0.5 0.5] in Pd"}, {"member": "Ir's jump of 2.79 Å along [0 0.5 0.5] in Pt"}, {"member": "Ir's jump of 2.90 Å along [0 0.5 0.5] in Ag", "r²SCAN": -526.0, "PBEsol": -513.0, "RPBE": -556.0, "LAK": -547.0}, {"member": "Ir's jump of 2.92 Å along [0 0.5 0.5] in Au", "note": "Even the cell's outer half moves by 0.07 Å (rms), so the strain fills the cell. ", "r²SCAN": -384.0, "PBEsol": -369.0, "RPBE": -405.0, "LAK": -427.0}]}]}